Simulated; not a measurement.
{"formula": "Rb2MgBr4", "space_group": "I4/mmm", "property": "orbital make-up of the electronic states", "method": {"name": "r²SCAN+rVV10, with Löwdin's projections of the states", "program": "our DFT code", "known_error": "In our tests on 61 crystals, our DFT code and VASP agreed within 0.05 eV on a centre and 1 point on a share nine times in ten, but another choice of orbitals often changes a share by 10 to 60% of itself, and typically moves a centre by 0.1 eV, or by 0.3 for an early metal's d and 0.7 for a metal's p."}, "notes": ["Our DFT code projects the states on free atoms' orbitals, made orthogonal by Löwdin's method, and our own script averages over energy, so counts and shares are approximate.", "A shell's centre is the mean energy of the middle 80% of its filled states, over all its element's atoms, and its marks are the means around their 10% and 90% points. Its count includes its share of the bonds, so a formally empty shell has one too.", "Energies are from the valence-band top, and states are counted down to −17 eV. A shell may have gaps between its marks, so its centre is a mean and needn't be a level. Weight in a distant band can pull a mark far out, and the centre too.", "The shares of the highest filled and the lowest empty state are means over any states that are degenerate with them. Those within 0.3 eV can differ, since a flatter band nearby can outweigh that state.", "These states are calculated without spin–orbit coupling, which would split Br 4p and Rb 4p.", "The remaining notes are on the crystal's structure and ground state.", "The gap of a halide in r²SCAN+rVV10 is typically 25 to 35% too narrow, by our tests."], "caution": "Some of these results are doubtful; see the notes after them.", "values": {"filled_shells": {"Rb 4p": {"electrons_per_atom": 6.0, "centre_eV": -9.15, "lower_mark_eV": -9.2, "upper_mark_eV": -9.1}, "Br 4p": {"electrons_per_atom": 5.8, "centre_eV": -1.13, "lower_mark_eV": -2.7, "upper_mark_eV": -0.2}}, "shares_within_0.3_eV_of_the_valence_band_top_percent": {"Br 4p": 99, "the rest": 1}, "shares_within_0.3_eV_of_the_conduction_band_bottom_percent": {"Br 4p": 6, "the rest": 94}, "shares_of_the_highest_filled_state_percent": {"Br 4p": 100}, "shares_of_the_lowest_empty_state_percent": {"Br 4p": 3, "the rest": 97}}, "structure": {"cell": {"a": 5.262, "c": 16.884}, "sites": [["Rb", "4e", 0, 0, 0.3584], ["Mg", "2a", 0, 0, 0], ["Br", "4c", 0, 0.5, 0], ["Br", "4e", 0, 0, 0.1586]], "relaxed_in": "r²SCAN+rVV10", "starting_structure": "a calculated one, made by putting other elements into a structure from the Materials Project or the Crystallography Open Database and relaxing it with the learned potential PET-OMat"}, "ground_state": {"method": "r²SCAN+rVV10", "program": "our DFT code", "energy_above_hull_meV_per_atom": 8, "magnetic_order": "none"}, "notes_on_the_results": {"notes": ["The highest energy at which Rb 4p holds most of the states is −9.06 eV, and the next band begins 4.80 eV above that.", "The rest of the states lies in shells that aren't named, such as most elements' outer s, or in no orbital, as between the atoms. At the conduction-band bottom it is so large that the named shells are a poor description. Most metals' empty p shells aren't projected on, so their neighbours' counts and shares take in part of that weight.", "The remaining notes are on the crystal's structure and ground state.", "Learned potentials relaxed some other structures of this formula and put them higher, and DFT didn't calculate them, so one may still be lower."]}, "run_times": {"this_property": ["Our DFT code, r²SCAN+rVV10 single point with density of states (7 atoms, 5×5×5 k-mesh, 11×11×11 k-mesh for the density of states): 8 s on 16 vCPUs (AMD EPYC)."]}}